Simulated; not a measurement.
{"material": "amorphous SiO₂/largely crystalline HfO₂ with an oxide layer of 75% Li and 25% Sr", "family": "dipole layers between amorphous silica and largely crystalline hafnia", "design": {"dopant": "Sr", "codopant": "Li", "share": 75}, "added_cations_1e14_per_cm2": {"Li": 5.44, "Sr": 1.81}, "method": "Learned potentials made this structure. NEP89 quenched the two films, and PET-MAD relaxed them, and then, with every mass set to 25 u, melted the middle of the stack at 5000 K, held it at 3200 K for 4.5 ps, cooled it to 1400 K in 9 ps and then to 100 K, and relaxed it. r²SCAN at 500 eV (PAW, Γ point, dipole correction) then relaxed it for up to 12 steps, towards 0.12 eV/Å. Atoms tagged 0 stayed where the potentials put them, and those tagged 2 moved as one body. The undoped stacks' and crystalline oxides' values were calculated beforehand in the DFT code, with the same PAW files. A threshold shift is the vacuum step of a blank, which is the same stack with a layer of HfO₂, less this stack's.", "check_against_measurements": "This method missed its check: for six elements, differences between mean shifts were 0.32 V off, where 0.25 was allowed and predicting no change gives 0.44. That supports a large change's direction, and not its size. The other quantities are unchecked. No measured shift was compared for Li. Measured with Sr alone, in other stacks: the most negative of five caps of unknown dose (Kirsch et al., Applied Physics Letters, 2008), whose shifts were 0.25 to 0.6 V in size (Sivasubramani et al., VLSI Symposium 2007).", "limits": "There is no silicon channel, gate metal or fixed charge, and the layer was put at the interface by hand. The potentials have no explicit long-range electrostatics. PET-MAD's energies favour large dipoles more than r²SCAN's do, so it probably exaggerates differences between layers. The slab's free faces can set its gap. The melt's height is fixed by an assumed volume for each oxide, which the added thickness mostly repeats.", "note": "This is one small glass. Its step scatters from glass to glass by 0.6 to 1.2 V, depending on the layer, so only the mean of many is a prediction. A state's shares are as the DFT code divides it among the atoms, and another division would give other shares.", "zero_of_the_shifts": "The blank only adds HfO₂ to HfO₂, which should shift nothing, yet its vacuum step lies 0.26 ± 0.05 V from that of the stack with no layer, for an unknown cause. So the zero of these shifts is unsure by about that much, and those from the blank were mostly more negative than the measured ones.", "threshold_shift_of_all_cells_V": {"mean": -1.035, "standard_error": 0.076, "cells": 128, "mean_from_the_stack_with_no_layer": -0.77}, "r2SCAN": {"vacuum_step_hafnia_less_silica_eV": -0.353, "slab_gap_eV": 4.103, "highest_filled_state_shares": {"Si": 0.04, "O": 0.94, "Hf": 0.0, "Li": 0.01, "Sr": 0.01}, "lowest_empty_state_shares": {"Si": 0.0, "O": 0.4, "Hf": 0.6, "Li": 0.0, "Sr": 0.0}, "threshold_shift_V": -1.952, "largest_force_left_eV_per_angstrom": 0.119, "dopants": {"Li": {"effective_coordination_number": 2.5, "oxygen_bond_angstrom": 1.929, "share_of_its_oxygens_on_Si": 0.86, "share_of_its_oxygens_on_Hf": 0.43}, "Sr": {"effective_coordination_number": 5.26, "oxygen_bond_angstrom": 2.461, "share_of_its_oxygens_on_Si": 0.58, "share_of_its_oxygens_on_Hf": 0.5}}, "Si_O_Si_bridges": 41, "oxygens_on_one_Si": 14, "O_O_bonds": 0}, "structure_from_the_learned_potentials": {"cell_angstrom": [10.5, 10.5, 28.0], "elements": "Si O Si Si Si O O Si O O Si O O O O O Si O Si O O O O Si O Si Si O O O O Si O O O Si Si Si O O O Si Si Si Si O Si O O O O O O Si O O Si O O O O O O O O O Si O O Si O O Hf Hf O O O O Hf O Hf O O O O O O O Hf O O O O Hf Hf O O O Hf Hf O O Hf Hf O O O Hf O O O O O O O Hf Hf O Hf O O O O O O O O Hf O Hf O Hf Hf O O Hf O Hf O Hf O Hf Hf O Li O Li Sr Li O Li O Li O Li O Sr", "tags": "0001010000011000011101010110001101000011101101101010110000110100111010112122212111221112112122221221222122112211222122111122111212112112212211111111111111111", "positions_angstrom": [[4.517, 4.554, 6.246], [3.075, 4.313, 6.939], [4.161, 9.939, 6.263], [7.006, 5.98, 13.683], [8.043, 7.101, 6.329], [4.032, 0.758, 10.366], [4.951, 3.144, 5.589], [3.866, 0.668, 8.744], [1.1, 3.578, 8.606], [8.564, 9.489, 8.694], [5.426, 1.963, 6.606], [8.407, 10.18, 11.311], [0.946, 6.772, 8.796], [9.339, 2.092, 8.334], [1.422, 2.11, 6.499], [8.844, 5.83, 5.732], [1.598, 0.598, 7.079], [5.961, 10.329, 13.141], [2.907, 0.759, 11.67], [7.367, 7.985, 10.438], [9.036, 8.365, 6.391], [5.072, 3.684, 12.95], [6.899, 2.22, 7.172], [6.498, 3.013, 13.39], [2.257, 0.732, 8.558], [6.158, 7.062, 10.93], [8.637, 9.006, 10.265], [7.51, 6.721, 7.826], [4.508, 1.939, 7.96], [8.569, 0.456, 6.437], [2.558, 4.544, 12.799], [0.933, 7.382, 10.233], [5.689, 4.797, 7.353], [3.744, 5.33, 18.739], [2.621, 10.382, 6.044], [6.006, 6.187, 8.125], [9.541, 4.578, 6.448], [8.461, 1.982, 6.953], [2.822, 7.237, 12.921], [5.733, 6.083, 9.693], [10.036, 8.198, 10.544], [9.264, 9.726, 7.227], [3.548, 3.391, 13.438], [4.888, 6.83, 15.723], [1.624, 3.633, 7.053], [3.244, 9.809, 12.397], [3.342, 8.322, 11.804], [5.227, 0.574, 5.791], [6.784, 6.11, 12.086], [0.638, 4.596, 6.188], [9.753, 3.634, 10.502], [5.017, 7.252, 7.404], [1.398, 0.933, 11.299], [5.861, 0.319, 14.642], [9.304, 4.631, 8.081], [4.519, 5.859, 5.255], [5.155, 7.275, 5.778], [0.322, 10.137, 7.272], [7.4, 2.37, 12.278], [4.484, 0.108, 15.538], [6.736, 7.377, 5.394], [3.399, 3.342, 15.04], [4.384, 8.617, 5.356], [4.37, 9.854, 7.902], [2.306, 8.216, 10.554], [0.893, 6.189, 11.45], [1.781, 5.968, 12.826], [8.979, 3.137, 5.931], [7.022, 9.867, 15.359], [10.008, 3.449, 8.966], [3.259, 1.888, 12.844], [7.208, 4.398, 14.092], [3.683, 2.916, 21.225], [1.894, 6.474, 18.518], [8.926, 1.505, 20.74], [3.685, 1.544, 22.699], [1.936, 4.034, 20.923], [8.816, 10.285, 17.506], [0.184, 2.919, 21.22], [8.867, 7.703, 17.048], [5.331, 1.485, 18.665], [0.158, 7.926, 19.072], [5.432, 1.505, 20.739], [3.681, 6.803, 22.67], [1.91, 2.455, 17.055], [5.86, 10.207, 17.875], [7.235, 2.252, 19.02], [1.938, 9.29, 20.911], [5.44, 6.434, 18.627], [0.295, 0.159, 18.831], [7.184, 4.364, 22.744], [1.902, 5.022, 17.024], [3.68, 4.361, 22.745], [0.187, 8.174, 21.191], [5.432, 5.512, 22.309], [8.932, 4.031, 20.928], [1.126, 7.367, 16.864], [3.69, 9.6, 22.729], [8.937, 0.249, 22.317], [0.187, 9.154, 17.336], [5.432, 4.032, 20.933], [0.186, 4.364, 22.738], [7.186, 8.17, 21.195], [3.574, 3.84, 17.155], [0.183, 6.804, 22.663], [5.429, 6.759, 20.717], [2.037, 10.046, 17.006], [8.905, 6.416, 18.614], [5.441, 9.288, 20.914], [1.936, 6.763, 20.713], [3.69, 0.176, 18.78], [5.684, 6.673, 14.34], [7.181, 1.546, 22.7], [0.188, 9.601, 22.729], [0.186, 1.545, 22.69], [9.115, 1.419, 18.62], [3.688, 8.171, 21.193], [7.181, 6.804, 22.672], [7.319, 9.066, 17.163], [5.731, 7.689, 16.887], [4.927, 5.403, 16.502], [0.158, 5.325, 18.92], [8.928, 6.76, 20.714], [7.19, 9.6, 22.734], [5.211, 2.659, 17.111], [3.597, 2.697, 19.083], [9.443, 5.267, 16.651], [1.935, 5.512, 22.302], [7.154, 5.368, 18.483], [7.181, 2.917, 21.226], [0.244, 2.684, 19.129], [9.949, 6.876, 15.37], [8.933, 5.511, 22.304], [3.68, 7.904, 18.771], [7.191, 7.916, 19.063], [5.439, 0.249, 22.318], [1.94, 1.507, 20.738], [0.285, 3.881, 17.444], [8.936, 9.289, 20.912], [1.939, 0.25, 22.315], [0.824, 6.133, 14.111], [1.984, 1.189, 18.626], [3.955, 9.366, 17.192], [3.597, 7.77, 15.735], [7.521, 9.293, 13.479], [6.298, 1.963, 14.666], [9.69, 5.349, 11.044], [9.721, 1.624, 11.756], [2.08, 6.437, 7.569], [10.395, 8.81, 15.288], [1.94, 8.031, 14.983], [8.297, 6.811, 14.169], [6.714, 0.65, 11.714], [4.853, 7.894, 11.375], [3.063, 1.421, 15.334], [9.304, 2.552, 17.001], [7.256, 3.751, 16.553]]}, "structure_after_r2SCAN": {"cell_angstrom": [10.5, 10.5, 28.0], "elements": "Si O Si Si Si O O Si O O Si O O O O O Si O Si O O O O Si O Si Si O O O O Si O O O Si Si Si O O O Si Si Si Si O Si O O O O O O Si O O Si O O O O O O O O O Si O O Si O O Hf Hf O O O O Hf O Hf O O O O O O O Hf O O O O Hf Hf O O O Hf Hf O O Hf Hf O O O Hf O O O O O O O Hf Hf O Hf O O O O O O O O Hf O Hf O Hf Hf O O Hf O Hf O Hf O Hf Hf O Li O Li Sr Li O Li O Li O Li O Sr", "tags": "0001010000011000011101010110001101000011101101101010110000110100111010112122212111221112112122221221222122112211222122111122111212112112212211111111111111111", "positions_angstrom": [[4.517, 4.554, 6.246], [3.075, 4.313, 6.939], [4.161, 9.939, 6.263], [7.213, 5.891, 13.49], [8.043, 7.101, 6.329], [4.093, 0.682, 10.35], [4.951, 3.144, 5.589], [3.866, 0.668, 8.744], [1.1, 3.578, 8.606], [8.564, 9.489, 8.694], [5.426, 1.963, 6.606], [8.596, 10.032, 11.337], [1.016, 6.83, 8.516], [9.339, 2.092, 8.334], [1.422, 2.11, 6.499], [8.844, 5.83, 5.732], [1.598, 0.598, 7.079], [6.048, 10.286, 12.833], [2.996, 0.632, 11.652], [7.297, 8.059, 10.366], [9.036, 8.365, 6.391], [5.225, 3.553, 12.63], [6.899, 2.22, 7.172], [6.651, 2.925, 13.113], [2.257, 0.732, 8.558], [6.205, 7.012, 10.88], [8.693, 8.9, 10.221], [7.51, 6.721, 7.826], [4.508, 1.939, 7.96], [8.569, 0.456, 6.437], [2.733, 4.394, 12.483], [0.985, 7.26, 10.014], [5.689, 4.797, 7.353], [4.023, 5.243, 18.489], [2.621, 10.382, 6.044], [6.006, 6.187, 8.125], [9.541, 4.578, 6.448], [8.461, 1.982, 6.953], [2.741, 7.096, 12.8], [5.747, 6.029, 9.677], [10.024, 7.962, 10.391], [9.264, 9.726, 7.227], [3.728, 3.308, 13.208], [5.086, 6.768, 15.456], [1.624, 3.633, 7.053], [3.261, 9.649, 12.349], [3.333, 8.175, 11.708], [5.227, 0.574, 5.791], [7.035, 6.051, 11.892], [0.638, 4.596, 6.188], [9.777, 3.602, 10.507], [5.017, 7.252, 7.404], [1.498, 0.848, 11.274], [6.044, 0.246, 14.345], [9.304, 4.631, 8.081], [4.519, 5.859, 5.255], [5.155, 7.275, 5.778], [0.322, 10.137, 7.272], [7.532, 2.284, 11.988], [4.706, 0.036, 15.281], [6.736, 7.377, 5.394], [3.657, 3.364, 14.805], [4.384, 8.617, 5.356], [4.37, 9.854, 7.902], [2.326, 8.119, 10.434], [1.011, 5.998, 11.139], [1.833, 5.743, 12.549], [8.979, 3.137, 5.931], [7.252, 9.806, 15.001], [10.008, 3.449, 8.966], [3.393, 1.739, 12.826], [7.362, 4.29, 13.833], [3.966, 2.821, 20.916], [2.157, 6.38, 18.235], [9.21, 1.41, 20.431], [3.968, 1.449, 22.391], [2.219, 3.939, 20.614], [9.093, 10.211, 17.151], [0.468, 2.825, 20.912], [9.144, 7.642, 16.73], [5.62, 1.402, 18.359], [0.437, 7.847, 18.768], [5.715, 1.411, 20.43], [3.964, 6.709, 22.362], [2.188, 2.35, 16.752], [6.162, 10.135, 17.564], [7.524, 2.169, 18.702], [2.222, 9.196, 20.602], [5.714, 6.358, 18.326], [0.558, 0.062, 18.52], [7.467, 4.27, 22.435], [2.179, 4.925, 16.763], [3.963, 4.267, 22.437], [0.47, 8.079, 20.883], [5.715, 5.417, 22.0], [9.215, 3.936, 20.62], [1.331, 7.221, 16.579], [3.973, 9.505, 22.421], [9.22, 0.155, 22.008], [0.448, 9.059, 17.027], [5.715, 3.937, 20.625], [0.469, 4.269, 22.429], [7.47, 8.076, 20.887], [3.854, 3.76, 16.906], [0.466, 6.709, 22.354], [5.712, 6.664, 20.408], [2.3, 9.922, 16.711], [9.176, 6.343, 18.302], [5.724, 9.194, 20.606], [2.219, 6.669, 20.404], [3.973, 0.094, 18.478], [5.853, 6.571, 14.065], [7.464, 1.451, 22.392], [0.471, 9.507, 22.421], [0.469, 1.45, 22.382], [9.392, 1.322, 18.302], [3.971, 8.077, 20.884], [7.464, 6.709, 22.363], [7.592, 8.997, 16.797], [5.966, 7.648, 16.572], [5.173, 5.362, 16.264], [0.433, 5.232, 18.65], [9.211, 6.666, 20.405], [7.474, 9.506, 22.426], [5.498, 2.595, 16.824], [3.869, 2.601, 18.782], [9.698, 5.185, 16.412], [2.218, 5.417, 21.993], [7.425, 5.296, 18.18], [7.464, 2.823, 20.918], [0.52, 2.583, 18.822], [10.25, 6.757, 15.098], [9.216, 5.417, 21.995], [3.96, 7.821, 18.49], [7.473, 7.838, 18.736], [5.722, 0.155, 22.01], [2.223, 1.413, 20.429], [0.559, 3.8, 17.162], [9.219, 9.194, 20.603], [2.222, 0.155, 22.007], [0.758, 5.671, 13.736], [2.251, 1.088, 18.322], [4.236, 9.281, 16.927], [3.794, 7.7, 15.461], [7.708, 9.367, 13.034], [6.484, 1.882, 14.389], [9.678, 5.284, 11.182], [9.858, 1.549, 11.758], [1.452, 6.45, 6.913], [10.75, 8.68, 14.933], [2.228, 8.332, 14.611], [8.495, 6.673, 14.03], [6.825, 0.615, 11.419], [4.862, 7.729, 11.396], [3.292, 1.387, 15.042], [9.601, 2.451, 16.683], [7.544, 3.665, 16.286]]}, "run_times": ["melt and quench of 2 cells with the learned potential PET-MAD, 64 runs (157 atoms): 3,216 to 5,076 s each on 4 vCPUs (AMD EPYC).", "r²SCAN relaxation, 128 runs (157 atoms): 80 to 782 s each on 16 vCPUs (AMD EPYC, Intel Xeon).", "HSE06 single point, 4 runs (157 atoms): 375 to 654 s each on 16 vCPUs (AMD EPYC)."]}